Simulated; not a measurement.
{"formula": "InTi4Te8", "space_group": "R3m", "property": "band gap and magnetic moments under pressure", "method": {"name": "r²SCAN+rVV10, from cells of slightly less and more volume with the shape and atoms relaxed, at 0 K", "program": "dft", "known_error": "In our tests of r²SCAN on nine mostly stiff crystals without moments, the gap's dE/d ln V was on average 1.0 eV from the measured one and its dE/dP 7 meV per GPa, though a soft crystal's error per GPa can be many times that, and those tests say nothing of a magnet's slopes."}, "notes": ["The remaining notes are on the crystal's structure and ground state.", "r²SCAN+rVV10 can choose the wrong magnetic order, or give one to a crystal that really has none."], "caution": "Some of these results are doubtful; see the notes after them.", "values": {"gap_slope_with_pressure_meV_per_GPa": -12.0, "gap_slope_with_log_volume_eV": 0.54, "least_direct_gap_slope_with_log_volume_eV": 0.83, "log_moment_slope_with_log_volume": 0.47, "hydrostatic_bulk_modulus_GPa": 45.0}, "structure": {"cell": {"a": 8.047, "c": 19.854}, "sites": [["In", "3a", 0, 0, 0], ["Ti", "3a", 0, 0, 0.3818], ["Ti", "9b", 0.1924, 0.8076, 0.1988], ["Te", "3a", 0, 0, 0.1379], ["Te", "3a", 0, 0, 0.6261], ["Te", "9b", 0.1695, 0.8305, 0.4489], ["Te", "9b", 0.1833, 0.8167, 0.9463]], "relaxed_in": "r²SCAN+rVV10", "starting_structure": "a calculated one from the Alexandria database"}, "ground_state": {"method": "r²SCAN+rVV10", "program": "dft", "energy_above_hull_meV_per_atom": 19, "band_gap_eV": 0.14, "band_gap_with_spin_orbit_eV": 0.0, "magnetic_order": "antiferromagnetic"}, "notes_on_the_results": {"notes": ["With 1% less and more volume (steps of 0.01 in ln V), and the shape and atoms relaxed, in the same magnetic order, the pressure changes by +0.46 and −0.44 GPa, which is a bulk modulus of 45.0 GPa. Each 1% of volume changes a by 0.35% and c by 0.30%.", "The r²SCAN+rVV10 gap changes by −6 meV when squeezed and by +5 meV when stretched, so dE/d ln V is 0.54 eV and dE/dP is −12.0 meV per GPa.", "The least direct gap changes by −9 meV when squeezed and by +8 meV when stretched, so its dE/d ln V is 0.83 eV and its dE/dP is −18.5 meV per GPa.", "The integral of the spin density's size, which is 0.31 μB per atom, changes by −0.47% when squeezed and by +0.47% when stretched, so d ln m/d ln V is 0.47.", "Its elastic constants didn't settle whether the structure is mechanically stable, and these results are for it with its symmetry kept.", "A slope of under 1 eV in the volume is within the method's error, so even its sign is unsure.", "Spin–orbit coupling closes the gap in r²SCAN+rVV10, so these values, which leave it out, may be far off.", "The remaining notes are on the crystal's structure and ground state.", "The crystal's relaxation began in space group F-43m with 13 atoms in the primitive cell, and didn't keep that symmetry.", "Against the structure on which the magnetic orders were first compared, the lowest one's relaxation shifts atoms by up to 0.11 Å.", "Calculated moments can open a gap as narrow as this crystal's in one that is really a metal, as r²SCAN's do in TaSe₂, though a real gap may also be wider."]}, "run_times": {"this_property": ["r²SCAN+rVV10 relaxation in a fixed cell, 5 runs (26 atoms, 64 k-points, spin-polarised): from 38 s (1 step) to 2.5 min (5 steps) on 16 vCPUs (Intel Xeon), summing to 7.0 min.", "r²SCAN+rVV10 single point with band energies, 3 runs (26 atoms, 64 k-points, bands at 41 k-points, spin-polarised): 85 s to 2.2 min each on 16 vCPUs (Intel Xeon), summing to 5.5 min.", "Together these used 3.3 vCPU-hours."]}}